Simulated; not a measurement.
{"formula": "C9H9Cl2N3O3S", "space_group": "P-1", "property": "spin–orbit splittings at the band edges", "method": {"name": "r²SCAN with spin–orbit coupling", "program": "dft", "known_error": "In our tests on 11 semiconductors with no atom heavier than tellurium, r²SCAN's split-off energies were typically 5% under the measured ones (in Carrier and Wei, arXiv:cond-mat/0403409), while its gaps are usually too narrow, and its spin splittings have had only one test against measurement (Sakano et al., arXiv:1205.3005)."}, "notes": ["The bands, and so the gap, were made self-consistent with spin–orbit coupling, with no atom moved.", "The crystal has an inversion, which with time reversal keeps every level twofold, so no band's spins are split.", "Coordinates of k are in the reciprocal axes of the conventional cell.", "The remaining notes are on the crystal's structure and ground state.", "In a crystal of molecules, the gap in r²SCAN+rVV10 was typically 35 to 45% narrower than by G₀W₀ in our tests."], "values": {"r²SCAN_gap_without_the_coupling_eV": 4.23, "r²SCAN_gap_with_the_coupling_eV": 4.23, "valence_top_at": "near k = (0.46, −0.46, 0.37)", "conduction_bottom_at": "zone-boundary point k = (0, 0, 0.5)", "valence_spin_splitting_meV": 0, "valence_spin_splitting_coefficient_α_eV_Å": 0, "conduction_spin_splitting_meV": 0, "conduction_spin_splitting_coefficient_α_eV_Å": 0}, "structure": {"cell": {"a": 5.26, "b": 8.195, "c": 13.822, "alpha": 93.25, "beta": 97.06, "gamma": 91.88}, "sites": [["C", "2i", -0.0013, 0.122, 0.1355], ["C", "2i", 0.0807, 0.7925, 0.154], ["C", "2i", 0.1013, 0.1263, 0.6056], ["C", "2i", 0.1139, 0.6548, 0.4155], ["C", "2i", 0.1394, 0.1595, 0.9024], ["C", "2i", 0.1794, 0.9939, 0.9107], ["C", "2i", 0.2223, 0.0752, 0.1902], ["C", "2i", 0.2618, 0.9091, 0.1991], ["C", "2i", 0.4078, 0.2021, 0.2423], ["H", "2i", 0.036, 0.7493, 0.872], ["H", "2i", 0.1414, -0.0017, 0.6097], ["H", "2i", 0.2268, 0.4958, 0.6135], ["H", "2i", 0.2666, 0.5705, 0.4285], ["H", "2i", 0.3016, 0.8903, 0.432], ["H", "2i", 0.349, 0.9553, 0.9544], ["H", "2i", 0.3913, 0.319, 0.2086], ["H", "2i", 0.4311, 0.8683, 0.2425], ["H", "2i", 0.393, 0.8334, 0.753], ["O", "2i", 0.0759, 0.2625, 0.3675], ["O", "2i", 0.4407, 0.0941, 0.4163], ["O", "2i", 0.4939, 0.6134, 0.5967], ["N", "2i", 0.1323, 0.3827, 0.6081], ["N", "2i", 0.1373, 0.8174, 0.4173], ["N", "2i", 0.2721, 0.2476, 0.6214], ["S", "2i", 0.3496, 0.2389, 0.3674], ["Cl", "2i", 0.1305, 0.588, 0.1699], ["Cl", "2i", 0.3588, 0.3024, 0.9638]], "relaxed_in": "r²SCAN+rVV10", "starting_structure": "a measured one from the Crystallography Open Database"}, "ground_state": {"method": "r²SCAN+rVV10", "program": "dft", "energy_above_hull_meV_per_atom": 284, "magnetic_order": "none"}, "notes_on_the_results": {"notes": ["Without the coupling, neither edge is a threefold level that lies clear of the other bands, so no split-off energy is given.", "The remaining notes are on the crystal's structure and ground state.", "Its volume ends 6% smaller than in the measured structure from which it began. The calculation leaves out thermal and zero-point expansion."]}, "run_times": {"this_property": ["r²SCAN single point, 2 runs (54 atoms): 7 s (20 k-points) and 22 s (72 k-points) on 16 vCPUs.", "r²SCAN single point with band energies, 2 runs (54 atoms, 20 k-points): 20 s (bands at 82 k-points) and 41 s (bands at 31 k-points) on 16 vCPUs.", "r²SCAN+SOC single point with band energies (54 atoms, 20 k-points, with a search for the band edges over many further k-points): 22 s on 16 vCPUs (AMD EPYC).", "Together these used 30 vCPU-minutes."]}}